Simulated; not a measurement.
{"material": "amorphous SiO₂/largely crystalline HfO₂ with an oxide layer of 75% Ra and 25% Dy", "family": "dipole layers between amorphous silica and largely crystalline hafnia", "design": {"dopant": "Ra", "codopant": "Dy", "share": 25}, "added_cations_1e14_per_cm2": {"Dy": 1.81, "Ra": 5.44}, "method": "Learned potentials made this structure. NEP89 quenched the two films, and PET-MAD relaxed them, and then, with every mass set to 25 u, melted the middle of the stack at 5000 K, held it at 3200 K for 4.5 ps, cooled it to 1400 K in 9 ps and then to 100 K, and relaxed it. r²SCAN in our DFT code at 500 eV (PAW, Γ point, dipole correction) then relaxed it for up to 12 steps, towards 0.12 eV/Å. Atoms tagged 0 stayed where the potentials put them, and those tagged 2 moved as one body. The undoped stacks' and crystalline oxides' values were calculated beforehand in our DFT code, with the same PAW files. A threshold shift is the vacuum step of a blank, which is the same stack with a layer of HfO₂, less this stack's. The learned potential is poor for open 4f shells, so it melted Y in place of Dy, and only the DFT relaxation tells the two apart. There Dy is trivalent, with its 4f electrons held in the core, so their levels are left out of the gap.", "check_against_measurements": "This method missed its check: for six elements, differences between mean shifts were 0.32 V off, where 0.25 was allowed and predicting no change gives 0.44. That supports a large change's direction, and not its size. The other quantities are unchecked. Measured with Dy alone, in other stacks: about −0.25 V from a 1 nm cap, of which an unknown share reached the interface (Van Elshocht et al., Journal of Vacuum Science and Technology B 27, 209, 2009). No measured shift was compared for Ra.", "limits": "There is no silicon channel, gate metal or fixed charge, and the layer was put at the interface by hand. The potentials have no explicit long-range electrostatics. PET-MAD's energies favour large dipoles more than r²SCAN's do, so it probably exaggerates differences between layers. The slab's free faces can set its gap. The melt's height is fixed by an assumed volume for each oxide, which the added thickness mostly repeats.", "note": "This is one small glass. Its step scatters from glass to glass by 0.6 to 1.2 V, depending on the layer, so only the mean of many is a prediction. A state's shares are as our DFT code divides it among the atoms, and another division would give other shares.", "caution": "Some of these results are doubtful; see the notes after them.", "zero_of_the_shifts": "The blank only adds HfO₂ to HfO₂, which should shift nothing, yet its vacuum step lies 0.26 ± 0.05 V from that of the stack with no layer, for an unknown cause. So the zero of these shifts is unsure by about that much, and those from the blank were mostly more negative than the measured ones.", "threshold_shift_of_all_cells_V": {"mean": -1.025, "standard_error": 0.08, "cells": 124, "mean_from_the_stack_with_no_layer": -0.768}, "r2SCAN": {"vacuum_step_hafnia_less_silica_eV": 0.164, "slab_gap_eV": 3.879, "highest_filled_state_shares": {"O": 0.95, "Si": 0.0, "Hf": 0.05, "Ra": 0.0, "Dy": 0.0}, "lowest_empty_state_shares": {"O": 0.67, "Si": 0.27, "Hf": 0.01, "Ra": 0.04, "Dy": 0.02}, "threshold_shift_V": -1.591, "largest_force_left_eV_per_angstrom": 0.758, "dopants": {"Dy": {"effective_coordination_number": 5.13, "oxygen_bond_angstrom": 2.271, "share_of_its_oxygens_on_Si": 0.73, "share_of_its_oxygens_on_Hf": 0.36}, "Ra": {"effective_coordination_number": 6.56, "oxygen_bond_angstrom": 2.817, "share_of_its_oxygens_on_Si": 0.48, "share_of_its_oxygens_on_Hf": 0.52}}, "Si_O_Si_bridges": 42, "oxygens_on_one_Si": 11, "O_O_bonds": 0}, "structure_from_the_learned_potentials": {"cell_angstrom": [10.5, 10.5, 30.0], "elements": "O Si Si Si O O O Si O O O Si Si O Si O Si Si Si O Si O O Si O O O Si Si O O O O O Si O O Si O O Si O O O O Si O O Si O O O O Si O Si O O O Si Si O O Si O O O O O O O O O O O O O O O Hf O O O Hf O O O Hf O O Hf O Hf O O O O Hf O O O Hf O O Hf O O Hf Hf Hf O O O Hf O Hf O O O O O Hf Hf Hf Hf O O O Hf Hf O O Hf O O O Hf Hf Hf O Hf O O O Ra O Dy O Ra O O Dy O Ra O O O O Ra Ra Ra", "tags": "00111100000110111001000110100110001110100111110011010100111110001101111012212111111212121221211121122221122121122121221212122111122212221121222111111111111111111", "positions_angstrom": [[3.377, 3.662, 5.961], [4.443, 4.417, 6.945], [7.098, 6.543, 9.136], [4.064, 5.019, 14.053], [8.663, 7.137, 14.007], [5.404, 5.38, 12.889], [4.053, 10.207, 8.41], [3.452, 9.07, 7.407], [10.32, 10.194, 5.775], [0.429, 7.787, 7.058], [9.6, 4.135, 7.273], [2.621, 9.607, 12.498], [4.171, 0.244, 9.936], [0.727, 4.237, 5.318], [4.986, 5.587, 11.303], [5.186, 1.459, 12.577], [0.306, 0.286, 14.177], [1.226, 7.245, 8.406], [0.24, 4.218, 8.391], [3.95, 6.826, 11.176], [5.361, 7.169, 6.89], [0.87, 9.965, 8.23], [9.397, 2.346, 5.284], [9.301, 8.57, 10.243], [0.511, 1.408, 10.074], [4.699, 8.564, 6.503], [3.661, 1.827, 9.91], [9.644, 3.925, 5.686], [10.428, 0.563, 8.905], [1.372, 0.082, 12.896], [9.274, 9.954, 9.461], [4.219, 6.012, 6.822], [7.773, 5.666, 7.917], [6.551, 6.678, 5.898], [8.276, 1.992, 13.447], [6.405, 5.785, 10.483], [10.26, 4.276, 9.942], [0.819, 9.331, 6.73], [6.053, 2.772, 10.258], [2.749, 7.837, 8.245], [1.814, 3.294, 6.164], [8.136, 7.596, 9.722], [4.106, 4.28, 10.926], [3.458, 3.571, 13.884], [7.248, 9.235, 13.516], [2.559, 6.737, 12.045], [6.019, 4.172, 6.552], [0.948, 5.666, 8.503], [6.209, 1.498, 11.348], [5.745, 0.228, 10.375], [9.992, 1.498, 7.652], [9.284, 8.723, 11.827], [1.41, 1.772, 5.754], [4.544, 3.18, 9.801], [2.364, 9.515, 6.279], [7.235, 5.285, 6.408], [3.683, 9.478, 13.674], [8.405, 3.605, 13.56], [0.193, 7.483, 9.829], [0.035, 5.789, 10.616], [8.719, 8.636, 13.375], [4.112, 3.984, 8.47], [5.928, 7.349, 8.417], [10.37, 1.303, 6.07], [1.51, 5.737, 11.279], [7.38, 1.351, 14.629], [1.483, 3.366, 7.762], [7.723, 1.551, 11.946], [3.207, 10.045, 11.03], [9.311, 5.944, 11.562], [1.885, 8.167, 12.213], [8.346, 4.826, 5.291], [1.926, 3.902, 20.437], [3.419, 5.388, 22.898], [10.418, 0.137, 22.895], [8.713, 1.745, 20.901], [6.917, 7.915, 22.708], [4.929, 3.718, 19.884], [3.146, 6.684, 18.9], [3.424, 7.776, 20.571], [5.196, 6.861, 21.105], [0.095, 1.607, 18.964], [7.17, 7.192, 19.018], [10.418, 3.914, 24.284], [10.354, 9.586, 18.884], [8.667, 2.62, 24.656], [8.555, 5.74, 17.334], [1.668, 1.25, 23.178], [3.115, 1.58, 18.843], [5.167, 7.872, 24.664], [3.419, 3.912, 24.281], [1.709, 4.685, 17.381], [5.17, 1.25, 23.178], [10.147, 4.329, 19.404], [1.827, 9.191, 20.565], [4.466, 5.55, 15.471], [3.417, 2.661, 22.695], [8.707, 0.445, 19.166], [5.152, 1.437, 21.114], [1.672, 5.06, 24.715], [3.418, 0.134, 22.892], [8.668, 6.506, 23.195], [1.667, 2.62, 24.649], [6.906, 3.454, 16.515], [1.519, 5.458, 19.188], [8.668, 10.317, 24.712], [10.419, 5.39, 22.903], [6.763, 8.286, 20.557], [10.417, 9.17, 24.291], [1.648, 0.144, 19.192], [7.066, 1.849, 18.849], [5.168, 2.619, 24.65], [10.411, 2.665, 22.697], [8.692, 5.79, 19.331], [5.169, 5.059, 24.714], [10.407, 8.232, 20.567], [10.409, 7.917, 22.709], [8.665, 7.874, 24.67], [1.609, 6.696, 21.069], [6.917, 2.663, 22.696], [2.894, 9.649, 17.918], [8.668, 1.253, 23.181], [6.665, 2.78, 20.55], [5.17, 6.502, 23.192], [6.92, 3.912, 24.283], [8.536, 9.397, 20.609], [4.925, 9.096, 19.934], [7.467, 4.472, 20.039], [4.989, 9.691, 17.943], [3.418, 9.168, 24.287], [6.92, 5.388, 22.9], [1.669, 10.315, 24.709], [0.122, 2.769, 20.583], [5.167, 10.315, 24.71], [1.665, 7.874, 24.662], [8.67, 5.061, 24.716], [6.992, 1.594, 16.796], [3.502, 2.548, 20.534], [6.918, 9.168, 24.29], [1.643, 1.372, 21.04], [1.668, 6.503, 23.192], [6.919, 0.135, 22.895], [3.416, 7.913, 22.707], [8.8, 6.862, 21.084], [1.617, 2.661, 11.922], [0.019, 6.934, 18.988], [5.609, 10.472, 14.121], [7.026, 9.837, 18.39], [9.71, 3.694, 16.562], [5.091, 8.188, 16.803], [9.843, 1.486, 13.573], [7.794, 5.506, 12.965], [1.113, 0.702, 15.456], [2.979, 2.444, 16.307], [8.802, 0.889, 17.106], [9.876, 9.426, 14.276], [5.24, 0.588, 16.327], [2.906, 6.091, 13.465], [2.65, 7.664, 16.167], [8.646, 8.29, 16.8], [5.578, 5.374, 17.879]]}, "structure_after_r2SCAN": {"cell_angstrom": [10.5, 10.5, 30.0], "elements": "O Si Si Si O O O Si O O O Si Si O Si O Si Si Si O Si O O Si O O O Si Si O O O O O Si O O Si O O Si O O O O Si O O Si O O O O Si O Si O O O Si Si O O Si O O O O O O O O O O O O O O O Hf O O O Hf O O O Hf O O Hf O Hf O O O O Hf O O O Hf O O Hf O O Hf Hf Hf O O O Hf O Hf O O O O O Hf Hf Hf Hf O O O Hf Hf O O Hf O O O Hf Hf Hf O Hf O O O Ra O Dy O Ra O O Dy O Ra O O O O Ra Ra Ra", "tags": "00111100000110111001000110100110001110100111110011010100111110001101111012212111111212121221211121122221122121122121221212122111122212221121222111111111111111111", "positions_angstrom": [[3.377, 3.662, 5.961], [4.443, 4.417, 6.945], [7.126, 6.565, 9.126], [4.314, 5.137, 13.952], [9.134, 7.139, 14.037], [5.596, 5.451, 12.806], [4.053, 10.207, 8.41], [3.452, 9.07, 7.407], [10.32, 10.194, 5.775], [0.429, 7.787, 7.058], [9.6, 4.135, 7.273], [3.007, 9.586, 12.477], [4.343, 0.257, 9.894], [0.727, 4.237, 5.318], [5.091, 5.565, 11.244], [5.508, 1.335, 12.458], [0.653, 0.389, 13.976], [1.226, 7.245, 8.406], [0.24, 4.218, 8.391], [3.976, 6.737, 11.078], [5.361, 7.169, 6.89], [0.87, 9.965, 8.23], [9.397, 2.346, 5.284], [9.343, 8.576, 10.221], [0.567, 1.444, 10.014], [4.699, 8.564, 6.503], [3.757, 1.809, 9.908], [9.644, 3.925, 5.686], [10.428, 0.563, 8.905], [1.882, 0.174, 12.877], [9.281, 9.971, 9.445], [4.219, 6.012, 6.822], [7.773, 5.666, 7.917], [6.551, 6.678, 5.898], [8.699, 2.021, 12.986], [6.407, 5.729, 10.327], [10.271, 4.299, 9.954], [0.819, 9.331, 6.73], [6.154, 2.79, 10.123], [2.749, 7.837, 8.245], [1.814, 3.294, 6.164], [8.143, 7.653, 9.685], [4.206, 4.228, 10.944], [3.744, 3.677, 13.785], [7.748, 9.322, 13.767], [2.632, 6.736, 12.017], [6.019, 4.172, 6.552], [0.948, 5.666, 8.503], [6.427, 1.488, 11.169], [5.953, 0.266, 10.139], [9.992, 1.498, 7.652], [9.457, 8.744, 11.79], [1.41, 1.772, 5.754], [4.625, 3.171, 9.785], [2.364, 9.515, 6.279], [7.235, 5.285, 6.408], [4.106, 9.426, 13.612], [9.185, 3.576, 12.974], [0.203, 7.5, 9.805], [-0.065, 5.776, 10.74], [9.151, 8.627, 13.4], [4.112, 3.984, 8.47], [5.928, 7.349, 8.417], [10.37, 1.303, 6.07], [1.434, 5.789, 11.39], [7.714, 1.642, 14.231], [1.483, 3.366, 7.762], [7.987, 1.569, 11.572], [3.525, 9.934, 10.986], [9.157, 5.989, 11.583], [2.113, 8.223, 12.236], [8.346, 4.826, 5.291], [2.554, 4.46, 19.857], [4.014, 6.11, 22.513], [11.013, 0.859, 22.51], [9.28, 2.436, 20.442], [7.513, 8.637, 22.322], [5.49, 4.252, 19.369], [3.713, 7.294, 18.516], [3.968, 8.376, 20.202], [5.774, 7.598, 20.711], [0.726, 2.324, 18.474], [7.718, 7.947, 18.724], [11.014, 4.636, 23.898], [10.826, 10.302, 18.519], [9.262, 3.342, 24.27], [8.916, 6.226, 17.115], [2.264, 1.973, 22.792], [3.948, 1.877, 18.565], [5.763, 8.595, 24.278], [4.014, 4.634, 23.895], [2.087, 5.507, 16.991], [5.766, 1.972, 22.792], [10.662, 5.015, 19.157], [2.331, 9.8, 20.154], [4.794, 5.705, 15.338], [4.012, 3.383, 22.309], [9.192, 1.121, 18.729], [5.814, 2.108, 20.738], [2.268, 5.782, 24.329], [4.014, 0.856, 22.506], [9.264, 7.228, 22.809], [2.263, 3.342, 24.263], [7.661, 4.236, 15.411], [2.017, 6.163, 18.838], [9.264, 11.039, 24.326], [11.015, 6.112, 22.517], [7.237, 9.152, 20.134], [11.013, 9.892, 23.905], [2.156, 0.707, 18.8], [7.805, 2.863, 18.219], [5.764, 3.341, 24.264], [11.006, 3.387, 22.311], [9.191, 6.449, 19.049], [5.764, 5.781, 24.328], [10.865, 8.933, 20.2], [11.005, 8.639, 22.323], [9.261, 8.596, 24.284], [2.197, 7.303, 20.7], [7.512, 3.385, 22.31], [3.304, 10.278, 17.429], [9.263, 1.975, 22.795], [7.282, 3.456, 20.093], [5.766, 7.224, 22.806], [7.515, 4.634, 23.897], [9.113, 10.115, 20.292], [5.267, 9.8, 19.555], [7.907, 5.26, 19.912], [5.337, 10.669, 17.69], [4.014, 9.89, 23.901], [7.516, 6.11, 22.514], [2.265, 11.037, 24.323], [0.725, 3.402, 20.17], [5.763, 11.037, 24.324], [2.261, 8.596, 24.276], [9.266, 5.783, 24.33], [7.529, 2.444, 16.178], [4.12, 3.106, 20.146], [7.514, 9.89, 23.904], [2.228, 2.011, 20.629], [2.264, 7.225, 22.806], [7.515, 0.857, 22.51], [4.012, 8.635, 22.321], [9.401, 7.56, 20.752], [1.704, 2.754, 11.856], [0.499, 7.616, 18.64], [5.995, 10.514, 14.234], [7.383, 10.631, 18.497], [10.368, 4.26, 16.418], [5.749, 9.391, 16.241], [10.103, 1.206, 13.036], [8.002, 5.358, 13.486], [1.266, 1.23, 15.151], [3.222, 2.862, 16.145], [9.119, 1.335, 16.667], [10.426, 9.415, 14.197], [5.724, 1.567, 16.164], [3.071, 6.141, 13.439], [3.166, 8.045, 15.886], [8.812, 8.906, 16.524], [6.122, 6.044, 17.618]]}, "notes_on_the_results": {"known_limit": "Where our DFT code holds a lanthanide's 4f shell in the core, it uses pslibrary's PAW files with an added f projector. That projector was set by agreement with VASP, so a repeat in VASP isn't wholly independent. "}, "run_times": ["melt and quench of 2 cells with the learned potential PET-MAD, 64 runs (161 atoms): 2,037 to 5,938 s each on 4 vCPUs (AMD EPYC, Intel Xeon).", "r²SCAN relaxation in our DFT code, 127 runs (161 atoms): 320 to 2,757 s each on 16 vCPUs (AMD EPYC, Intel Xeon).", "HSE06 single point in our DFT code, 4 runs (161 atoms): 553 to 1,303 s each on 16 vCPUs (AMD EPYC, Intel Xeon)."]}